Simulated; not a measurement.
{"formula": "CsTlZn2Cl8", "space_group": "R-3", "property": "effective masses", "method": {"name": "r²SCAN+rVV10 without spin–orbit coupling or phonons, as the bare bands' conductivity masses, averaged over each edge's carriers at 300 K", "program": "The DFT code and BoltzTraP2 26.3.1", "known_error": "We have no test on bands as narrow as its holes', whose masses depend strongly on the functional, and whose real carriers often hop as small polarons, while in our tests the electrons' masses of 12 semiconductors were 8% off HSE06's."}, "notes": ["A carrier's mass is the harmonic mean over directions.", "The distance to the next band is the least at one k-point, among the states within 0.1 eV of the edge.", "A density-of-states mass gives the effective density of states at 300 K, and can lie under the conductivity mass where a band isn't parabolic.", "Spin–orbit coupling on its heavy atoms can change the masses markedly.", "Coordinates of k are in the reciprocal axes of the conventional cell.", "The remaining notes are on the crystal's structure and ground state.", "The gap of a halide in r²SCAN+rVV10 is typically 25 to 35% too narrow, by our tests."], "caution": "The crystal's structure or ground state is in some doubt; see the notes after the results.", "values": {"electron_mass_mₑ": 1.4, "electron_masses_by_direction_mₑ": {"in the ab plane": 1.1, "along c": 2.6}, "electron_density_of_states_mass_mₑ": 1.2, "effective_density_of_conduction_states_at_300_K_per_cm3": 3.2e+19, "conduction_bottom_at": "Γ", "distance_to_the_next_conduction_band_eV": 3.42, "hole_mass_mₑ": 6.7, "hole_masses_by_direction_mₑ": {"in the ab plane": 4.7, "along c": 49}, "hole_density_of_states_mass_mₑ": 12, "effective_density_of_valence_states_at_300_K_per_cm3": 1e+21, "valence_top_at": "near k = (0.31, 0.32, 0.61)", "distance_to_the_next_valence_band_eV": 0.0}, "structure": {"cell": {"a": 6.324, "c": 27.596}, "sites": [["Cs", "3a", 0, 0, 0], ["Tl", "3b", 0, 0, 0.5], ["Zn", "6c", 0, 0, 0.2492], ["Cl", "6c", 0, 0, 0.3284], ["Cl", "18f", 0.0104, 0.3472, 0.7788]], "relaxed_in": "r²SCAN+rVV10", "starting_structure": "a calculated one from the Alexandria database"}, "ground_state": {"method": "r²SCAN+rVV10", "program": "dft", "energy_above_hull_meV_per_atom": 26, "magnetic_order": "none"}, "notes_on_the_results": {"notes": ["The remaining notes are on the crystal's structure and ground state.", "The crystal's relaxation moved far from the starting structure."]}, "run_times": {"this_property": ["r²SCAN+rVV10 single point with band energies, 5 runs (12 atoms, 32 k-points): from 9 s (bands at 35 k-points) to 27 s (bands at 320 k-points) on 16 vCPUs, summing to 81 s.", "r²SCAN+rVV10 single point with band energies (12 atoms, 32 k-points, bands at 1 k-point): 5 s on 4 vCPUs (AMD EPYC).", "BoltzTraP2, band interpolation and Boltzmann transport (12 atoms, 4 bands, 345 irreducible k-points): 4 s on 4 vCPUs (Intel Xeon).", "Together these used 22 vCPU-minutes."]}}